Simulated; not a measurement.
{"property": "adsorption energy", "adsorbate": "SiCl4", "adsorbate_name": "silicon tetrachloride", "adsorbate_formula": "Cl4Si", "surface": "bare β-Mo₂N(001)", "series": ["Adsorption of the chlorosilanes on bare β-Mo₂N(001), changing the number of Cl", "Adsorption of the compounds MCl4 on bare β-Mo₂N(001), changing the central atom M", "Adsorption of SiCl4 on the bare (100) faces of cubic nitrides and carbides, changing the compound"], "definition": "The energy of the slab with one adsorbate, less those of the relaxed clean slab and the free adsorbate, so that a negative one means binding. It has no zero-point, thermal or spin–orbit term.", "method": "Plane-wave PAW DFT, with a dipole correction and Gaussian smearing of 0.2 eV, extrapolated to none. r²SCAN+rVV10 relaxed the slabs at a cutoff of 570 eV with a shifted 2×2 mesh, and their energies are single points with a Γ-centred 3×3 mesh. rev-vdW-DF2 and vdW-DF2 each relaxed the lowest structure and its references again, with no search of its own (so a looser form may be lower in it) and with the slab scaled to its own lattice, at 510 eV (570 for vdW-DF2). The free adsorbate is in a box, at Γ with 0.01 eV of smearing. The DFT code's cutoffs are the middle of a smooth edge, and its single points have its search for lower electronic states. The slab's runs have no spin, though r²SCAN+rVV10 would lower the clean one's free energy at this smearing by 0.04 eV by making it magnetic, which is probably an artefact.", "slab": "The slab was cut from the bulk crystal, with 4 atomic layers. The lowest 2 are held at the bulk's places. The best arrangements from annealing with the learned potential PET-MAD-S were at most 0.01 eV lower in DFT. Its cell has 64 Mo and 32 N, and one adsorbate on one side, which is 0.69 per nm².", "search": "The learned potential PET-MAD with D3 and another learned potential proposed poses from 208 starts and 48 further moves. DFT took a few steps in 12 trials, and went on to relax 4. The search was for the whole molecule, and didn't look for its reactions, whose products may lie much lower. Starts were put in contact, so a barrier may lie between the gas and a structure here.", "known_errors": "Against 5 measured energies of small molecules on RuO₂, IrO₂ and TiN, r²SCAN+rVV10 failed our check. It missed them by 0.47 eV on average (41% of their mean), mostly binding too strongly. The other methods' errors in the energies were 31% in rev-vdW-DF2, 17% in vdW-DF2 and 36% in RPBE. None of those adsorbates had Cl or Si. Against the RPA on its own structures, on Cu, Ru, Mo and TiN, r²SCAN+rVV10 bound molecules more strongly by 0.42 eV on average (44%, in 38 cases), and atoms and radicals by 0.45 eV (12%, in 17). rev-vdW-DF2 did so by 21% and 13%. In 70 random cases, two searches that were at least as thorough as this one differed by over 0.05 eV in five (by up to 1.2 eV, or about 50%), and in a sixth only one of them found a minimum with the molecule whole. So a lower structure is missed in a few per cent or more. In 25 cases, 1.3 to 2 times the area moved the energy by 0.02 eV on average (1%), and 0.19 at most. On ten metallic faces two more held layers moved CO's and O's energies by 0.06 eV on average (2%), and by 0.13 at most.", "notes": ["The energies here count from a higher, metastable form."], "doubts": ["Some of these results are doubtful; see the notes after them."], "adsorption_energy_eV": {"r²SCAN+rVV10": -2.3, "rev-vdW-DF2": -2.14, "vdW-DF2": null}, "why_null": {"vdW-DF2": "It didn't keep this form in that functional. It is split into Cl3Si (bonded to the surface's Mo) and Cl (bonded to the surface's Mo). Within the adsorbate 1 Si–Cl bond opened."}, "agreement": "The 2 functionals agree on the sign. They span 0.16 eV, or 7% of r²SCAN+rVV10's value.", "lower_product_from_another_start": {"about": "So in r²SCAN+rVV10 the whole adsorbate is at best metastable. The barrier to this wasn't calculated and may be high, and other products may lie lower.", "binding": "It is split into Cl2Si (bonded to the surface's Mo) and 2 × Cl (bonded to the surface's Mo). Within the adsorbate 2 Si–Cl bonds opened.", "energy_from_the_same_zero_eV": {"r²SCAN+rVV10": -4.74, "rev-vdW-DF2": -4.34, "vdW-DF2": null}, "why_null": {"vdW-DF2": "It didn't keep this form in that functional. It is split into Si (bonded to the surface's Mo) and 4 × Cl (bonded to the surface's Mo). Within the adsorbate 4 Si–Cl bonds opened."}}, "in_r²SCAN+rVV10": {"geometry": {"about": "A bond here is a distance within 0.4 Å of the sum of two covalent radii, or 0.3 Å with H.", "binding": "3 of its Cl are each bonded to 1 Mo of the surface; its Si is bonded to 1 Mo of the surface.", "bonds_to_the_surface": {"adsorbate Cl (which had bonds to 1 Si) to surface Mo (which had 2 N among its neighbours)": {"ang": [2.52, 2.52], "bond_index_ICOBI": [0.37, 0.37]}, "adsorbate Cl (which had bonds to 1 Si) to surface Mo (which had 3 N among its neighbours)": {"ang": [2.57], "bond_index_ICOBI": [0.37]}, "adsorbate Si (which had bonds to 4 Cl) to surface Mo (which had 3 N among its neighbours)": {"ang": [2.67], "bond_index_ICOBI": [0.54]}}, "height_of_its_lowest_Cl_over_the_outermost_Mo_and_N_ang": 2.24, "its_most_changed_bonds_free_and_adsorbed_ang": {"Si–Cl": [[2.022, 2.404], [2.022, 2.397], [2.022, 2.362], [2.022, 2.072]]}, "largest_move_in_the_slab_but_for_H_ang": {"N": 0.29}, "shortest_distance_to_its_periodic_images_ang": 8.92}, "parts_of_the_energy_eV": {"straining_the_slab": 0.49, "straining_the_adsorbate": 5.06, "joining_the_two_in_those_shapes": -7.85}, "rVV10's_term_within_the_whole_eV": -0.62, "bader_charges_e": {"net_on_the_adsorbate's_atoms": -1.13, "at_its_closest_bonds_before_and_after": {"surface Mo (which had 2 N among its neighbours)": [0.62, 0.82], "adsorbate Cl (which had bonds to 1 Si)": [-0.76, -0.67], "adsorbate Si (which had bonds to 4 Cl)": [3.03, 1.66], "surface Mo (which had 3 N among its neighbours)": [0.94, 1.08]}}, "dipole_of_the_free_adsorbate_debye": 0.0, "work_function_clean_and_covered_eV": [3.79, 4.53], "d_band_centre_of_the_clean_site_from_the_fermi_level_eV": {"Mo": -0.34}, "vibrations": {"about": "Harmonic and unscaled. The slab is fixed but for atoms bonded to the adsorbate (unless 6.5 or more times as heavy as their partner), so some modes are partly the slab's. The zero-point change is with all of it fixed. The adsorbed list has only modes with over 12% of their kinetic energy on the adsorbate. Modes against the surface are rough, and those under 100 cm⁻¹ aren't listed.", "free_per_cm": [614, 611, 611, 416, 218, 218, 218, 145, 145], "adsorbed_per_cm": [522, 308, 290, 269, 253, 241, 230, 224, 220, 213, 210, 192, 185, 181, 179, 173, 172, 164, 154, 153, 137, 111], "change_of_zero_point_energy_on_adsorption_eV": -0.02}, "other_relaxed_structures": [{"binding": "Its Si is bonded to 1 N of the surface; 3 of its Cl are each bonded to 1 Mo of the surface. Within the slab 1 Mo–N bond opened.", "closest_bonds": ["adsorbate Si (which had bonds to 4 Cl) to surface N (which had bonds to 5 Mo), 1.73 Å", "adsorbate Cl (which had bonds to 1 Si) to surface Mo (which had 3 N among its neighbours), 2.51 Å"], "energy_from_the_same_zero_eV": -1.96}], "structure": {"about": "In Å, from the slab's nearest atom, with z along the outward normal.", "cell_ang": [[12.014, 0.0, 0.0], [0.0, 12.014, 0.0], [0.0, 0.0, 27.0]], "adsorbate": ["Si -2.11 0.98 2.52", "Cl -0.18 -0.46 2.47", "Cl -0.43 2.64 2.64", "Cl -3.53 2.90 2.48", "Cl -2.43 0.65 4.54"], "nearest_atoms_of_the_slab": ["Mo 0.00 0.00 0.00", "Mo -3.08 3.08 0.00", "N -1.48 1.60 0.12", "Mo 0.04 3.11 0.16", "Mo -3.01 0.07 0.17", "N 1.56 -1.46 0.30", "N -4.54 4.63 0.30", "Mo 0.01 -2.95 0.09", "Mo -6.02 3.09 0.09", "N 1.54 4.62 0.44"]}}, "as_the_other_functionals_relaxed_it": {"rev-vdW-DF2": {"lattice_longer_by_percent": 0.3, "bond_from_its_Cl_to_Mo_ang": 2.52}}, "orbital_levels_from_the_vacuum_eV": {"about": "An empty level within 1.2 eV of the vacuum is left out.", "r²SCAN+rVV10": {"free_adsorbate": {"highest_filled": -8.47, "lowest_empty": -1.39}}}, "notes_on_the_results": {"doubts": ["It counts as whole, but has 2 Si–Cl bonds stretched by over 18%, and so has gone part of the way to a reaction."]}, "runs_below": "They are those on the slab with its adsorbate, and any that ran out of memory. The references' had like inputs, and are left out with their warnings. The first steps were stopped after six on purpose, which the DFT code can call a failure.", "run_times": ["relaxations with a learned potential, and not DFT (101 atoms): 13 s on one shared H100.", "search for poses with the learned potential PET-MAD-S 1.6.0 and D3 (101 atoms): 1,003 s on 16 vCPUs (AMD EPYC).", "r²SCAN+rVV10 first steps from several poses in the DFT code, 4 runs (101 atoms): 352 to 1,345 s each on 8 vCPUs (AMD EPYC).", "r²SCAN+rVV10 relaxation, 3 runs (101 atoms): 319 to 614 s each on 8 vCPUs (AMD EPYC).", "r²SCAN+rVV10 forces at displaced structures, for vibrations, in the DFT code (101 atoms): 6,227 s on 8 vCPUs (AMD EPYC).", "r²SCAN+rVV10 single point, 3 runs (101 atoms): 336 to 683 s each on 16 vCPUs (AMD EPYC).", "rev-vdW-DF2 relaxation, 2 runs (101 atoms): 292 to 365 s each on 8 vCPUs (AMD EPYC).", "rev-vdW-DF2 single point, 2 runs (101 atoms): 115 to 117 s each on 16 vCPUs (AMD EPYC).", "vdW-DF2 relaxation, 2 runs (101 atoms): 967 to 1,539 s each on 8 vCPUs (AMD EPYC).", "vdW-DF2 single point, 2 runs (101 atoms): 97 to 151 s each on 16 vCPUs (AMD EPYC)."]}